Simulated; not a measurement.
{"formula": "Ba2PdPtO6", "space_group": "P-3m1", "property": "band gap under pressure", "method": {"name": "r²SCAN, from cells of slightly less and more volume with the shape and atoms relaxed, at 0 K", "program": "dft", "known_error": "In our tests of r²SCAN on nine mostly stiff crystals without moments, the gap's dE/d ln V was on average 1.0 eV from the measured one and its dE/dP 7 meV per GPa, though a soft crystal's error per GPa can be many times that."}, "notes": ["The slopes leave out spin–orbit coupling, which can change them.", "The remaining notes are on the crystal's structure and ground state.", "In our tests on compounds of Rh, Ir, Pd, Pt or Au with oxygen or a halogen, the gap in r²SCAN was typically 30 to 50% narrower than HSE06's, which may itself be too wide."], "caution": "Some of these results are doubtful; see the notes after them.", "values": {"gap_slope_with_pressure_meV_per_GPa": 1.6, "gap_slope_with_log_volume_eV": -0.14, "least_direct_gap_slope_with_log_volume_eV": -0.4, "hydrostatic_bulk_modulus_GPa": 83.7}, "structure": {"cell": {"a": 5.691, "c": 5.366}, "sites": [["Ba", "2d", "1/3", "2/3", 0.2423], ["Pd", "1a", 0, 0, 0], ["Pt", "1b", 0, 0, 0.5], ["O", "6i", 0.1537, 0.8463, 0.7517]], "relaxed_in": "r²SCAN", "starting_structure": "a calculated one from the Alexandria database"}, "ground_state": {"method": "r²SCAN", "program": "dft", "energy_above_hull_meV_per_atom": 32, "band_gap_eV": 1.55, "band_gap_with_spin_orbit_eV": 1.45, "magnetic_order": "none"}, "notes_on_the_results": {"notes": ["With 2% less and more volume (steps of 0.02 in ln V), and the shape and atoms relaxed, the pressure changes by +1.75 and −1.59 GPa, which is a bulk modulus of 83.7 GPa. Each 1% of volume changes a by 0.38% and c by 0.25%.", "The r²SCAN gap changes by +2 meV when squeezed and by −3 meV when stretched, so dE/d ln V is −0.14 eV and dE/dP is 1.6 meV per GPa.", "The least direct gap changes by +7 meV when squeezed and by −9 meV when stretched, so its dE/d ln V is −0.40 eV and its dE/dP is 4.8 meV per GPa.", "In this method a strain lowers the structure's energy, so it is mechanically unstable, and these results are for it with its symmetry kept.", "A slope of under 1 eV in the volume is within the method's error, so even its sign is unsure."]}, "run_times": {"this_property": ["r²SCAN relaxation in a fixed cell, 5 runs (10 atoms, 336 k-points): from 6 s (1 step) to 11 s (3 steps) on 16 vCPUs (AMD EPYC), summing to 45 s.", "r²SCAN single point with band energies, 3 runs (10 atoms, 80 k-points, bands at 51 k-points): 13 to 14 s each on 4 vCPUs (AMD EPYC), summing to 40 s.", "Together these used 15 vCPU-minutes."]}}